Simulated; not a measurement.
{"conductor": "NiAl (CsCl type)", "boundary": "Σ7 (321)[-111] symmetric tilt boundary", "disorientation_deg": 38.2, "guest": "Cl in place of Ni", "series": ["The resistance that guests add to the Σ7 (321)[-111] symmetric tilt boundary of NiAl (CsCl type)", "The resistance that Cl adds to conductors' grain boundaries"], "method": "Landauer transmission at zero bias between two semi-infinite perfect crystals, from plane-wave PAW DFT in our DFT code, in r²SCAN, PBEsol and LAK (the meta-GGA of Lebeda, Aschebrock and Kümmel), all on one structure. The junction's potential comes from a slab of 132 atoms, with about 15 Å or more of each crystal, k-points that span 38 Å or more, a Gaussian smearing of 0.1 eV and no search for lower electronic states. Each crystal's potential comes from a bulk run of its own. The plane waves fade out smoothly around 480 eV in r²SCAN, 390 eV in PBEsol and 570 eV in LAK. The conductance per area, G, is averaged over the electrons' energies at 300 K, with the atoms at rest, and is summed over 451 inequivalent k-points in r²SCAN, which the program refined. With G₁ and G₂ the perfect crystals' ballistic conductances, the specific resistance is 1/G − (1/G₁ + 1/G₂)/2, a formula that takes the arriving electrons' directions to be randomised. 1 fΩ m² is 10⁻¹⁵ Ω m². Those sizes and methods are of the cell with 3.26 guests per nm². The clean boundary has the same cutoffs, in its own repeat.", "structure_found_by": "The clean boundary is flat, ordered and at 0 K. 787 trials on interatomic potentials, ranked by the learned potential PET-MAD, proposed its forms, at the crystal's own composition. r²SCAN relaxed the best in a periodic bicrystal, whose boundaries are about 13 Å apart, and this is the lowest that ended soundly, or the simplest that ties with it. It was then set between two perfect crystals at r²SCAN's lattice, which were held at the offset of that bicrystal's grains, and r²SCAN relaxed the 20 Å between them again, in a slab with about 7 Å or more of each. At 1.09 guests per nm², a learned potential proposed the guest's sites, r²SCAN relaxed 12 of them, and the lowest sound one was taken. Each denser cell starts from that site in a smaller repeat, with no new search, so it needn't be the lowest form at its coverage, and whether it would form wasn't calculated. Every cell was relaxed as a bicrystal with guests at one of its two boundaries, whose grains could part and slide, and then between perfect crystals as the clean one was. The guests are an ordered array, and not a random one. The dilute guest had no moment over 0.1 μB, so no cell has spin.", "tests": "On 15 ordered grain boundaries in 11 conductors, 25 Å of each crystal in the slab changed the resistance by at most 0.5%. Relaxing a region about 10 Å thicker around each of those boundaries changed its resistance by at most 2%. As a second code, SIESTA with TBtrans repeated 200 of our smaller ordered boundaries in PBEsol, on the same structures and by the same formula. Of those, 95 had a guest, and 183 were drawn at random. It gave no result on 2 more. Our DFT code's whole resistance differed from SIESTA's by a median 1.3%, and by at most 20%. In seven null tests, in which the guest was the host's own atom in a shaken supercell, the resistance came within 1.5% of the clean boundary's, and our margin for a real change is twice that. Without the refined run, what the guests add in the main method moved by a median 0.2% of the clean boundary's resistance, and by at most 3%, in 51 cells of 19 cases. A null test at copper's coherent twin was then 3.6% off, so without that run the margin is 7% at a boundary that reflects under a tenth.", "lab_check": "We found no usable measurement of what a known amount of an impurity adds to a boundary's resistance. On elemental metals' clean boundaries this method missed its lab check, as in earlier studies, since real polycrystals resisted up to several times as much.", "the_dilute_site": {"about": "In r²SCAN, PBEsol and RPBE, on r²SCAN's structures, scaled to each method's lattice, at a fixed length and at 0 K. A negative energy favours the boundary over the guest's lowest such site in the bulk. In 20 tests, twice the area moved such an energy by about 0.04 eV on average (3 to 6% of the mean size), and by 0.2 eV at most. The lab check above isn't of these energies.", "sort": "in place of Ni", "distance_from_the_boundary's_plane_A": 0.18, "segregation_energy_eV": {"r²SCAN": -1.59, "PBEsol": -1.19, "RPBE": -1.27}}, "by_coverage": [{"guests_per_nm2": 1.09, "guests'_spacing_along_their_rows_and_between_those_A": [9.1, 10.1], "doubts": ["Some of these results are doubtful; see the notes after them."], "results": {"r²SCAN": {"specific_resistance_fOhm_m2": 0.77, "conductance_per_fOhm_m2": 0.5789, "perfect_crystal's_ballistic_conductance_per_fOhm_m2": 1.04, "percent_of_channels_reflected": 44.6, "program's_estimate_of_the_k_sum's_error_in_the_conductance_percent": 0.7}, "PBEsol": {"specific_resistance_fOhm_m2": 0.74, "conductance_per_fOhm_m2": 0.5904, "perfect_crystal's_ballistic_conductance_per_fOhm_m2": 1.05, "percent_of_channels_reflected": 43.7, "program's_estimate_of_the_k_sum's_error_in_the_conductance_percent": 0.8}, "LAK": {"specific_resistance_fOhm_m2": 0.808, "conductance_per_fOhm_m2": 0.5659, "perfect_crystal's_ballistic_conductance_per_fOhm_m2": 1.04, "percent_of_channels_reflected": 45.7, "program's_estimate_of_the_k_sum's_error_in_the_conductance_percent": 0.8}}, "clean_boundary's_specific_resistance_fOhm_m2": {"r²SCAN": 0.739, "PBEsol": 0.709, "LAK": 0.79}, "added_resistance_fOhm_m2": {"r²SCAN": 0.031, "PBEsol": 0.031, "LAK": 0.017}, "added_as_percent_of_the_clean": {"r²SCAN": 4, "PBEsol": 4, "LAK": 2}, "agreement": "The change is within our margin of 3% in some of the methods.", "in_r²SCAN": {"guest's_neighbours_within_1.25_times_its_shortest_bonds_A": {"Al": [2.26, 2.36, 2.53], "Ni": [2.32, 2.86]}, "widening_over_the_clean_boundary_A": 0.19, "grains'_slide_from_the_start_A": 0.17, "largest_change_in_a_distance_under_3.5_A_from_the_start_A": 0.6, "guest's_Bader_charge_e": -1.06}, "notes_on_the_results": {"doubts": ["In r²SCAN and PBEsol and LAK this cell or the clean one lacks the second, refined self-consistent run, so their difference is less sure."]}}, {"guests_per_nm2": 3.26, "guests'_spacing_along_their_rows_and_between_those_A": [5.0, 6.2], "doubts": ["Some of these results are doubtful; see the notes after them."], "results": {"r²SCAN": {"specific_resistance_fOhm_m2": 1.23, "conductance_per_fOhm_m2": 0.4574, "perfect_crystal's_ballistic_conductance_per_fOhm_m2": 1.05, "percent_of_channels_reflected": 56.3, "program's_estimate_of_the_k_sum's_error_in_the_conductance_percent": 0.7}, "PBEsol": {"specific_resistance_fOhm_m2": 1.15, "conductance_per_fOhm_m2": 0.4759, "perfect_crystal's_ballistic_conductance_per_fOhm_m2": 1.05, "percent_of_channels_reflected": 54.7, "program's_estimate_of_the_k_sum's_error_in_the_conductance_percent": 0.7}, "LAK": {"specific_resistance_fOhm_m2": 1.3, "conductance_per_fOhm_m2": 0.4434, "perfect_crystal's_ballistic_conductance_per_fOhm_m2": 1.04, "percent_of_channels_reflected": 57.5, "program's_estimate_of_the_k_sum's_error_in_the_conductance_percent": 0.7}}, "clean_boundary's_specific_resistance_fOhm_m2": {"r²SCAN": 0.739, "PBEsol": 0.709, "LAK": 0.79}, "added_resistance_fOhm_m2": {"r²SCAN": 0.492, "PBEsol": 0.44, "LAK": 0.506}, "added_as_percent_of_the_clean": {"r²SCAN": 67, "PBEsol": 62, "LAK": 64}, "agreement": "All 3 methods with a value have it raise the resistance, by 62% to 67%.", "in_r²SCAN": {"guest's_neighbours_within_1.25_times_its_shortest_bonds_A": {"Al": [2.32, 2.36, 2.46], "Ni": [2.43]}, "widening_over_the_clean_boundary_A": 0.57, "grains'_slide_from_the_start_A": 0.5, "largest_change_in_a_distance_under_3.5_A_from_the_start_A": 0.51, "guest's_Bader_charge_e": -1.05}, "notes_on_the_results": {"doubts": ["From its start at the searched site the grains slid by 0.5 Å, and neighbours' distances changed by up to 0.5 Å. So the boundary has changed its form, and the added resistance includes that.", "In r²SCAN and PBEsol and LAK this cell or the clean one lacks the second, refined self-consistent run, so their difference is less sure."]}}], "the_boundary": {"about": "In r²SCAN, for the clean boundary in the periodic bicrystal. A bond joins unlike atoms within 3.1 Å. An atom is disturbed if its neighbours lie, as a root mean square, over a tenth of the shortest bond from their places in either grain.", "lattice_constants_A": [2.864, 2.864, 2.864], "energy_J_m2": 1.101, "excess_volume_A3_per_A2": 0.23, "repeat's_area_A2": 30.7, "the_boundary's_plane_is": "no mirror or glide plane", "disturbed_atoms_per_nm2": 52.1, "net_bonds_missing_per_nm2": 16.3, "shortest_distances_A": {"bicrystal": {"Al–Al": 2.64, "Al–Ni": 2.34, "Ni–Ni": 2.56}, "bulk": {"Al–Al": 2.86, "Al–Ni": 2.48, "Ni–Ni": 2.86}}}, "structure_at_3.26_guests_per_nm2": {"guest's_place_among_the_atoms_between_counted_from_0": 25, "repeat_in_the_plane_A": [[4.9602, 0.0, 0.0], [1.6534, 6.1864, 0.0]], "lower_crystal": {"fills_the_heights_below_A": 3.179, "vectors_A": [[-4.9602, 0.0, 0.0], [-1.6534, -6.1864, 0.0], [1.6534, 2.2094, 0.7654]], "atoms_A": [["Ni", 1.555, 3.895, 4.327], ["Al", 2.382, 4.337, 6.623]]}, "atoms_between_A": [["Al", 2.382, 1.688, 3.563], ["Ni", 4.866, 1.681, 3.566], ["Al", 4.029, 3.895, 4.326], ["Ni", 1.551, 3.896, 4.319], ["Al", 5.682, 6.111, 5.099], ["Ni", 3.203, 6.113, 5.089], ["Al", 0.715, 2.138, 5.865], ["Ni", 3.19, 2.134, 5.865], ["Ni", 4.819, 4.357, 6.615], ["Al", 2.356, 4.342, 6.616], ["Ni", 4.856, 0.375, 7.396], ["Al", 2.369, 0.368, 7.403], ["Al", 4.036, 2.574, 8.154], ["Ni", 1.556, 2.562, 8.183], ["Al", 5.657, 4.789, 8.861], ["Ni", 3.166, 4.753, 8.922], ["Al", 0.72, 0.812, 9.704], ["Ni", 3.216, 0.846, 9.732], ["Ni", 4.928, 3.044, 10.438], ["Al", 2.439, 3.009, 10.5], ["Ni", 1.477, 5.171, 11.069], ["Al", 4.007, 5.267, 11.139], ["Ni", 1.542, 1.309, 11.971], ["Al", 4.059, 1.16, 12.055], ["Al", 5.722, 3.413, 12.792], ["Cl", 3.631, 4.578, 13.365], ["Al", 2.573, 1.551, 14.273], ["Ni", 5.05, 1.504, 14.294], ["Ni", 5.048, 5.478, 15.115], ["Al", 2.468, 5.515, 15.145], ["Al", 0.93, 3.252, 15.778], ["Ni", 3.416, 3.218, 15.978], ["Ni", 1.758, 1.048, 16.546], ["Al", 4.23, 1.04, 16.588], ["Al", 4.237, 5.016, 17.369], ["Ni", 1.756, 4.968, 17.389], ["Ni", 5.076, 2.788, 18.136], ["Al", 2.58, 2.779, 18.162], ["Ni", 3.417, 0.574, 18.886], ["Al", 0.933, 0.579, 18.888], ["Ni", 3.408, 4.566, 19.672], ["Al", 5.885, 4.562, 19.675], ["Ni", 1.736, 2.354, 20.428], ["Al", 4.227, 2.347, 20.43], ["Al", 2.582, 0.146, 21.194], ["Ni", 0.104, 0.144, 21.201], ["Al", 2.578, 4.117, 21.962], ["Ni", 5.054, 4.119, 21.961], ["Al", 0.928, 1.909, 22.729], ["Ni", 3.41, 1.909, 22.73], ["Al", 5.888, 5.886, 23.493], ["Ni", 3.41, 5.883, 23.49]], "upper_crystal": {"fills_the_heights_above_A": 23.877, "vectors_A": [[4.9602, 0.0, 0.0], [1.6534, 6.1864, 0.0], [-1.6534, -2.2094, 0.7654]], "atoms_A": [["Ni", 1.757, 2.35, 20.433], ["Al", 0.93, 1.908, 22.729]]}}, "run_times": ["r²SCAN relaxation between two leads, in our DFT code (88 atoms): 15 s on one H200.", "r²SCAN relaxation of a bicrystal and its third vector, in our DFT code, 2 runs (204 atoms): 167 to 552 s each on 32 vCPUs (AMD EPYC 9755, Intel Xeon).", "r²SCAN relaxation between two leads, in our DFT code, 2 runs (88 to 252 atoms): 330 to 331 s each on 32 vCPUs (Intel Xeon).", "r²SCAN transmission in our DFT code (384 atoms): 311 s on one H100.", "PBEsol transmission in our DFT code (384 atoms): 238 s on one H100.", "LAK transmission in our DFT code (384 atoms): 768 s on one H100.", "r²SCAN transmission in our DFT code, 2 runs (132 atoms): 600 to 1,611 s each on 32 vCPUs (AMD EPYC, AMD EPYC 9755).", "PBEsol transmission in our DFT code, 2 runs (132 atoms): 463 to 1,237 s each on 32 vCPUs (AMD EPYC, AMD EPYC 9755).", "LAK transmission in our DFT code, 2 runs (132 atoms): 3,394 to 3,815 s each on 32 vCPUs (AMD EPYC 9755, Intel Xeon).", "r²SCAN relaxation of a bicrystal and its third vector, in our DFT code, 2 runs (68 atoms): 119 to 216 s each on 16 vCPUs (AMD EPYC, Intel Xeon)."]}